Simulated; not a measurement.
{"formula": "PtAg2Au6", "space_group": "C2/m", "property": "plasma frequency and Fermi velocity", "method": {"name": "r²SCAN", "program": "The DFT code and BoltzTraP2 26.3.1", "known_error": "In our tests on 28 metals, its plasma frequencies missed the measured ones by 13% in the median and were mostly too high, most of all in the magnets Fe and FeSn, at 1.7 and 2.6 times the measured."}, "notes": ["BoltzTraP2 interpolated the bands from 2896 irreducible k-points. The sums over the Fermi surface are at 300 K, without spin–orbit coupling. The plasma frequency is Drude's, unscreened. All electrons are taken to have one mean free path λ, which isn't calculated. Correlations that make electrons heavier are left out."], "structure": {"cell": {"a": 8.663, "b": 4.898, "c": 7.497, "beta": 101.02}, "sites": [["Pt", "2a", 0, 0, 0], ["Ag", "4i", 0.2223, 0, 0.3338], ["Au", "4i", 0.1084, 0, 0.6686], ["Au", "4i", 0.333, 0, 0.9975], ["Au", "4i", 0.4442, 0, 0.6657]], "relaxed_in": "r²SCAN", "starting_structure": "a calculated one from the Alexandria database"}, "values": {"plasma_frequency_eV": 7.13, "rms_fermi_velocity_1e5_m_per_s": 10.9, "resistivity_times_mean_free_path_1e-16_ohm_m2": 10.9, "lowest_plasma_frequency_eV": 6.49, "highest_plasma_frequency_eV": 7.44, "resistivity_times_mean_free_path_along_best_axis_1e-16_ohm_m2": 9.93, "resistivity_times_mean_free_path_along_worst_axis_1e-16_ohm_m2": 13.0}, "ground_state": {"method": "r²SCAN", "program": "dft", "energy_above_hull_meV_per_atom": 45, "magnetic_order": "none"}, "notes_on_the_results": {"notes": ["The plasma frequency is 7.44 eV at 3° from a, 7.41 along b and 6.49 at 3° from the normal to the ab plane, with a root mean square of 7.13. On their own k-mesh, these sums have 0.28 states per eV and atom at the Fermi level.", "The resistivity times λ is 9.93 × 10⁻¹⁶ Ω m² along a, 10.3 along b and 13.0 normal to the ab plane, with a harmonic mean of 10.9."]}, "run_times": {"this_property": ["r²SCAN single point with band energies, 9 runs (9 atoms, 300 k-points): from 14 s (bands at 965 k-points) to 58 s (bands at 1,014 k-points) on 16 vCPUs, summing to 4.0 min.", "BoltzTraP2, band interpolation and Boltzmann transport, 4 runs (9 atoms, 5 bands): from 10 s (134 irreducible k-points) to 44 s (2,896 irreducible k-points) on 4 vCPUs (AMD EPYC), summing to 77 s.", "Together these used 69 vCPU-minutes."]}}